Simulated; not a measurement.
{"formula": "WPt", "space_group": "Amm2", "property": "plasma frequency and Fermi velocity", "method": {"name": "r²SCAN", "program": "The DFT code and BoltzTraP2 26.3.1", "known_error": "In our tests on 28 metals, its plasma frequencies missed the measured ones by 13% in the median and were mostly too high, most of all in the magnets Fe and FeSn, at 1.7 and 2.6 times the measured."}, "notes": ["BoltzTraP2 interpolated the bands from 932 irreducible k-points. The sums over the Fermi surface are at 300 K, without spin–orbit coupling. The plasma frequency is Drude's, unscreened. All electrons are taken to have one mean free path λ, which isn't calculated. Correlations that make electrons heavier are left out."], "values": {"plasma_frequency_eV": 2.98, "rms_fermi_velocity_1e5_m_per_s": 2.88, "resistivity_times_mean_free_path_1e-16_ohm_m2": 18.4, "lowest_plasma_frequency_eV": 2.71, "highest_plasma_frequency_eV": 3.4, "resistivity_times_mean_free_path_along_best_axis_1e-16_ohm_m2": 15.0, "resistivity_times_mean_free_path_along_worst_axis_1e-16_ohm_m2": 22.4}, "structure": {"cell": {"a": 4.49, "b": 8.467, "c": 4.845}, "sites": [["W", "2a", 0, 0, 0], ["W", "4e", 0.5, 0.168, 0.1487], ["Pt", "2b", 0.5, 0, 0.6422], ["Pt", "4d", 0, 0.1686, 0.486]], "relaxed_in": "r²SCAN", "starting_structure": "a calculated one from the Alexandria database"}, "ground_state": {"method": "r²SCAN", "program": "dft", "energy_above_hull_meV_per_atom": 79, "magnetic_order": "none"}, "notes_on_the_results": {"notes": ["The plasma frequency is 3.40 eV along c, 2.77 along b and 2.71 along a, with a root mean square of 2.98. On their own k-mesh, these sums have 0.63 states per eV and atom at the Fermi level.", "The resistivity times λ is 15.0 × 10⁻¹⁶ Ω m² along c, 19.3 along a and 22.4 along b, with a harmonic mean of 18.4.", "The remaining notes are on the crystal's structure and ground state.", "Another structure of this formula, one built by analogy with a form of MoPt, in space group Pmma, lies 60 meV per atom below the crystal."]}, "run_times": {"this_property": ["r²SCAN single point with band energies, 3 runs (6 atoms, 504 k-points): from 28 s to 49 s (both of those: bands at 320 k-points) on 4 vCPUs, summing to 1.8 min.", "r²SCAN single point with band energies, 2 runs (6 atoms, 504 k-points): 12 s (bands at 932 k-points) and 19 s (bands at 348 k-points) on 16 vCPUs.", "BoltzTraP2, band interpolation and Boltzmann transport, 3 runs (6 atoms, 4 bands): from 3 s (155 irreducible k-points) to 6 s (932 irreducible k-points) on 4 vCPUs (Intel Xeon), summing to 12 s.", "Together these used 16 vCPU-minutes."]}}